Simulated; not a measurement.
{"property": "binding energies and charge levels of a defect pair", "host": "wurtzite AlN", "formula": "AlN", "space_group": "P6_3mc", "defect": "Be on a site of Al next to Li on a site of Al", "symbol": "Be_Al–Li_Al", "method": "The defects' values and the gaps are calculated by DFT, and not measured. The main ones are the hybrid HSE06's, with PBE0's and r²SCAN's beside them where those were obtained. The program is the DFT code (and for some runs version 0.2.0), a plane-wave PAW code, at 420 eV, with one mean-value k-point in each supercell. In every functional the cell is held at r²SCAN's lattice, and the host's sites and the distances between them are r²SCAN's. At each charge r²SCAN relaxed many starts in the small cell (sites, bonds made or broken, spins and random moves), and the best of those in the main cell. HSE06 then relaxed the best few at the charges that might be stable, with further starts where a carrier might settle on one atom. PBE0, whose gap is wider, relaxed HSE06's lowest states again. Charged cells have Kumagai and Oba's correction (Phys. Rev. B 89, 195205), by our own code, with the static permittivity. Band edges are the perfect crystal's in the same functional, a hybrid's from a coarse mesh plus r²SCAN's change to a fine one, and they aren't shifted to the measured gap. As a check of the size, r²SCAN's lowest structures were relaxed again in the large cell. There is no spin–orbit coupling, dispersion term or vibrational energy. Each run's spin is collinear and fixed. Open shells with no net spin were tried only on dangling bonds in a covalent crystal, or where some moments had turned over by themselves. Holes on separate anions were mostly tried only with parallel spins, so their net spin is undecided.", "known_error": "Against 60 measured levels of pairs, most of them in Si and none a deep one in an oxide, this method's HSE06 missed by 0.09 eV on average and by at most 0.42, so close levels or spins may be in the wrong order, and 14 of the 60 came out metastable or at or beyond a band's edge. Against 18 measured binding energies HSE06 missed by 0.21 eV on average and by at most 0.74, nearly always binding too strongly. Other functionals' values weren't checked against measurements. Levels in wide-gap oxides and nitrides are probably less sure, since they move with the share of exact exchange. The large cell moved about 95% of r²SCAN's levels and bindings by 0.09 eV or less, though it tends to move a layered host's further. Searching 61 defects again, with three times the random moves, found a lower state in HSE06 for 5 of them, by 0.2 to 0.5 eV, and at 7 of 183 stable charges.", "definitions": "The two parts are nearest neighbours of their kinds of site, and an interstitial lies beside its partner or on an atom beside it. A binding energy is the separate parts' energy less the pair's, so it's positive where they attract. At a fixed charge the parts share it in the cheapest way that their counted states allow, which may leave a hole (h⁺) or an electron (e⁻) to the crystal. At a given Fermi level each has its own stable charge, and electrons come and go at that level. A neutral defect is the lowest of its neutral state and its charged ones with their carriers given to the crystal, at the band's edge or self-trapped. Each charge has the lowest sites, shape and spin that were found for it, so a level may join states on unlike sites. Levels are thermodynamic. Stable charges, structures and unlabelled values are HSE06's. A level at or just beyond an edge is of a localised state, and may lie inside the real gap, above all where HSE06's is too narrow. Another functional's values are for the same charges, from its own valence band, and may lie outside its own gap. They're left out where no such state was obtained in it, or its lowest isn't counted. A state isn't counted if a carrier has over 30% of its weight spread on the far half of the atoms, so shallow, hydrogen-like levels are missing, and such a donor or acceptor shows as charged across the gap. Nor is one in which the host breaks down at an extreme charge, by joining its anions with more holes than the parts bring or by further atoms leaving their sites, though most that have a milder charge's shape do count, as do most pairs with v_O at +2. Such states weren't searched in full. A state's energy is its cell's less the perfect cell's, with its electrons exchanged at the valence band's top and no reservoir for its atoms. Its nearest atoms are in Å from its middle. An atom's moment is the spin in its share of the cell, which can be a neighbour's dangling bond's. A small v is a vacancy.", "notes_with_values_in_HSE06_unless_they_name_another_method": ["Some of these results are doubtful; see the notes after them."], "band_gap_eV": {"HSE06": 5.6, "PBE0": 6.32, "r2SCAN": 4.88}, "binding_energies": {"at_fixed_charge": [{"reaction": "Be_Al(0) + Li_Al(+1) → Be_Al–Li_Al(+1)", "binding_eV": {"HSE06": 0.26, "PBE0": 0.26, "r2SCAN": 0.2, "r2SCAN_in_the_large_cell": 0.2}}, {"reaction": "Be_Al(0) + Li_Al(0) → Be_Al–Li_Al(0)", "binding_eV": {"HSE06": 0.31, "PBE0": 0.31, "r2SCAN": 0.34, "r2SCAN_in_the_large_cell": 0.31}}, {"reaction": "Be_Al(-1) + Li_Al(0) → Be_Al–Li_Al(-1)", "binding_eV": {"HSE06": 0.38, "PBE0": 0.38, "r2SCAN": 0.34, "r2SCAN_in_the_large_cell": 0.33}}, {"reaction": "Be_Al(-1) + Li_Al(-1) → Be_Al–Li_Al(-2)", "binding_eV": {"HSE06": -0.11, "PBE0": -0.11, "r2SCAN": -0.18, "r2SCAN_in_the_large_cell": -0.19}}, {"reaction": "Be_Al(-1) + Li_Al(-2) → Be_Al–Li_Al(-3)", "binding_eV": {"HSE06": -1.11, "PBE0": -1.11, "r2SCAN": -1.11, "r2SCAN_in_the_large_cell": -1.09}}], "by_fermi_level_in_HSE06": [{"fermi_level": "the valence band's top", "reaction": "Be_Al(0) + Li_Al(+1) → Be_Al–Li_Al(+1)", "doubt": "Undecided, since in HSE06 it would move by +1.2 eV with the rearranged states that aren't counted.", "binding_eV": {"HSE06": 0.26}}, {"fermi_level": "mid-gap", "reaction": "Be_Al(-1) + Li_Al(-2) → Be_Al–Li_Al(-2) + e⁻", "binding_eV": {"HSE06": -1.1}}, {"fermi_level": "the conduction band's bottom", "reaction": "Be_Al(-1) + Li_Al(-2) → Be_Al–Li_Al(-3)", "binding_eV": {"HSE06": -1.11}}], "between_neutral_defects_in_HSE06": {"binding_eV": {"HSE06": 0.31}, "with_their_carriers_in_the_crystal": []}, "further_apart_in_r2SCAN": {"charge": -3, "about": "Some pairings beyond nearest neighbours, on the nearest pair's kinds of site, each relaxed once at its spin, with no search. A negative energy means that it's bound more strongly.", "pairings": [{"sites_apart_Å": 4.37, "energy_above_the_nearest_pair_eV": {"r2SCAN": -0.4}}, {"sites_apart_Å": 4.37, "energy_above_the_nearest_pair_eV": {"r2SCAN": -0.37}}, {"sites_apart_Å": 4.37, "energy_above_the_nearest_pair_eV": {"r2SCAN": -0.36}}]}}, "stable_charges_in_HSE06": [1, 0, -1, -2, -3], "charge_transition_levels": [{"transition": "(+1/0)", "above_valence_band_eV": {"HSE06": 0.43, "PBE0": 0.8, "r2SCAN": -0.06, "r2SCAN_in_the_large_cell": -0.03}, "below_conduction_band_in_HSE06_eV": 5.17}, {"transition": "(0/-1)", "above_valence_band_eV": {"HSE06": 0.95, "PBE0": 1.32, "r2SCAN": 0.52, "r2SCAN_in_the_large_cell": 0.49}, "below_conduction_band_in_HSE06_eV": 4.65}, {"transition": "(-1/-2)", "above_valence_band_eV": {"HSE06": 1.59, "PBE0": 1.96, "r2SCAN": 1.15, "r2SCAN_in_the_large_cell": 1.16}, "below_conduction_band_in_HSE06_eV": 4.01}, {"transition": "(-2/-3)", "above_valence_band_eV": {"HSE06": 2.81, "PBE0": 3.19, "r2SCAN": 2.28, "r2SCAN_in_the_large_cell": 2.26}, "below_conduction_band_in_HSE06_eV": 2.79}], "parts_alone": {"Be_Al": {"stable_charges_in_HSE06": [0, -1], "charge_transition_levels": [{"transition": "(0/-1)", "above_valence_band_eV": {"HSE06": 1.01, "PBE0": 1.39, "r2SCAN": 0.52, "r2SCAN_in_the_large_cell": 0.52}, "below_conduction_band_in_HSE06_eV": 4.58}]}, "Li_Al": {"stable_charges_in_HSE06": [1, 0, -1, -2], "charge_transition_levels": [{"transition": "(+1/0)", "above_valence_band_eV": {"HSE06": 0.48, "PBE0": 0.85, "r2SCAN": 0.08, "r2SCAN_in_the_large_cell": 0.07}, "below_conduction_band_in_HSE06_eV": 5.12}, {"transition": "(0/-1)", "above_valence_band_eV": {"HSE06": 1.1, "PBE0": 1.47, "r2SCAN": 0.63, "r2SCAN_in_the_large_cell": 0.63}, "below_conduction_band_in_HSE06_eV": 4.5}, {"transition": "(-1/-2)", "above_valence_band_eV": {"HSE06": 1.81, "PBE0": 2.18, "r2SCAN": 1.35, "r2SCAN_in_the_large_cell": 1.36}, "below_conduction_band_in_HSE06_eV": 3.79}]}}, "states": [{"method": "HSE06", "charge": 2, "stable_for_fermi_levels_eV": null, "net_spin_μB": 3, "structure": "One Be lies 0.37 Å from a 4-fold site of Al, with 3 N at 1.67 to 1.72 Å and 1 Li at 2.45 Å. One Li lies 0.62 Å from a 4-fold site of Al, with 4 N at 2.01 to 2.35 Å and 1 Be at 2.45 Å. Those two atoms are 2.45 Å apart. Its largest moments, in μB, are 0.78 on N, 0.78 on N, -0.75 on N, 0.74 on N, 0.74 on N and 0.15 on Li. With opposed moments it may be a broken-symmetry stand-in, in which case the true spin state and the gaps to other spins may differ.", "energy_eV": {"HSE06": 787.615}, "of_which_Kumagai_Oba_correction_eV": 0.539}, {"method": "HSE06", "charge": 1, "stable_for_fermi_levels_eV": [0.0, 0.43], "net_spin_μB": 2, "structure": "One Be lies 0.42 Å from a 4-fold site of Al, with 3 N at 1.68 to 1.69 Å. One Li lies on a 4-fold site of Al, with 4 N at 1.98 to 2.16 Å. Those two atoms are 3.13 Å apart. Its largest moments, in μB, are -0.77 on N, 0.74 on N, 0.74 on N, 0.73 on N, 0.16 on N and 0.15 on Li. With opposed moments it may be a broken-symmetry stand-in, in which case the true spin state and the gaps to other spins may differ.", "energy_eV": {"HSE06": 787.43}, "of_which_Kumagai_Oba_correction_eV": 0.073, "nearest_atoms": ["Be -0.80 1.33 -0.17", "Li 0.80 -1.33 0.17", "N -0.73 3.01 -0.37", "N -2.21 0.42 -0.35", "N 0.74 0.67 -0.42", "N 0.84 -1.44 2.15", "N -0.90 -2.43 -0.43", "N 2.57 -2.43 -0.43", "N -0.72 1.27 2.37"], "next_state_found": {"method": "HSE06", "higher_by_eV": {"HSE06": 0.0}, "net_spin_μB": 4, "structure": "One Li lies on a 4-fold site of Al, with 4 N at 1.98 to 2.17 Å. One Be lies 0.42 Å from a 4-fold site of Al, with 3 N at 1.68 to 1.70 Å. Those two atoms are 3.14 Å apart. Its largest moments, in μB, are 0.78 on N, 0.76 on N, 0.73 on N, 0.73 on N, 0.16 on N and 0.15 on Li."}}, {"method": "HSE06", "charge": 0, "stable_for_fermi_levels_eV": [0.43, 0.95], "net_spin_μB": 3, "structure": "One Li lies on a 4-fold site of Al, with 4 N at 1.96 to 2.23 Å. One Be lies on a 4-fold site of Al, with 4 N at 1.79 to 1.82 Å. Those two atoms are 3.08 Å apart. Its largest moments, in μB, are 0.75 on N, 0.73 on N, 0.71 on N, 0.15 on Li, 0.15 on N and 0.10 on N.", "energy_eV": {"HSE06": 787.857}, "of_which_Kumagai_Oba_correction_eV": 0, "nearest_atoms": ["Li -0.81 1.31 -0.10", "Be 0.81 -1.31 0.10", "N 0.75 -1.29 1.90", "N 2.24 -0.42 -0.52", "N -0.73 -0.67 -0.59", "N 0.72 -3.01 -0.53", "N -2.42 2.34 -0.54", "N 0.92 2.42 -0.62", "N -0.82 1.41 2.13"], "next_state_found": {"method": "HSE06", "higher_by_eV": {"HSE06": 0.01}, "net_spin_μB": 1, "structure": "One Li lies on a 4-fold site of Al, with 4 N at 1.94 to 2.25 Å. One Be lies on a 4-fold site of Al, with 4 N at 1.79 to 1.82 Å. Those two atoms are 3.09 Å apart. Its largest moments, in μB, are 0.74 on N, -0.73 on N, 0.71 on N and 0.11 on N. With opposed moments it may be a broken-symmetry stand-in, in which case the true spin state and the gaps to other spins may differ."}}, {"method": "HSE06", "charge": -1, "stable_for_fermi_levels_eV": [0.95, 1.59], "net_spin_μB": 2, "structure": "One Be lies on a 4-fold site of Al, with 4 N at 1.78 to 1.83 Å. One Li lies on a 4-fold site of Al, with 4 N at 1.91 to 2.30 Å. Those two atoms are 3.20 Å apart. Its largest moments, in μB, are 0.77 on N and 0.73 on N.", "energy_eV": {"HSE06": 788.804}, "of_which_Kumagai_Oba_correction_eV": 0.313, "nearest_atoms": ["Be 0.79 -1.38 0.12", "Li -0.79 1.38 -0.12", "N 1.01 0.25 -0.56", "N -0.69 -2.19 -0.49", "N 0.81 -1.33 1.93", "N 2.32 -2.18 -0.50", "N -2.38 0.42 -0.53", "N -0.73 3.27 -0.52", "N -0.74 1.38 2.18"], "next_state_found": {"method": "HSE06", "higher_by_eV": {"HSE06": 0.02}, "net_spin_μB": 2, "structure": "One Be lies on a 4-fold site of Al, with 4 N at 1.78 to 1.83 Å. One Li lies on a 4-fold site of Al, with 4 N at 1.93 to 2.23 Å. Those two atoms are 3.20 Å apart. Its largest moments, in μB, are 0.77 on N and 0.76 on N."}}, {"method": "HSE06", "charge": -2, "stable_for_fermi_levels_eV": [1.59, 2.81], "net_spin_μB": 1, "structure": "One Be lies on a 4-fold site of Al, with 4 N at 1.77 to 1.85 Å. One Li lies on a 4-fold site of Al, with 4 N at 1.95 to 2.33 Å. Those two atoms are 3.26 Å apart. Its largest moments, in μB, are 0.79 on N.", "energy_eV": {"HSE06": 790.394}, "of_which_Kumagai_Oba_correction_eV": 1.014, "nearest_atoms": ["Be 0.83 -1.40 0.00", "Li -0.83 1.40 0.00", "N 1.05 0.22 -0.69", "N 0.85 -1.35 1.80", "N -0.66 -2.22 -0.62", "N 2.36 -2.22 -0.63", "N -2.36 0.39 -0.68", "N -0.70 3.25 -0.68", "N -0.70 1.34 1.99"], "next_state_found": {"method": "HSE06", "higher_by_eV": {"HSE06": 0.04}, "net_spin_μB": 1, "structure": "One Li lies on a 4-fold site of Al, with 4 N at 1.94 to 2.37 Å. One Be lies on a 4-fold site of Al, with 4 N at 1.78 to 1.85 Å. Those two atoms are 3.26 Å apart. Its largest moments, in μB, are 0.76 on N."}}, {"method": "HSE06", "charge": -3, "stable_for_fermi_levels_eV": [2.81, 5.6], "net_spin_μB": 0, "structure": "One Be lies on a 4-fold site of Al, with 4 N at 1.69 to 1.89 Å. One Li lies on a 4-fold site of Al, with 4 N at 2.02 to 2.07 Å. Those two atoms are 3.02 Å apart.", "energy_eV": {"HSE06": 793.204}, "of_which_Kumagai_Oba_correction_eV": 2.151, "nearest_atoms": ["Be 0.77 -1.30 0.00", "Li -0.77 1.30 0.00", "N 0.87 0.29 -0.59", "N 0.76 -1.36 1.86", "N -0.76 -2.23 -0.58", "N 2.30 -2.25 -0.58", "N -2.47 0.39 -0.63", "N -0.80 3.26 -0.63", "N -0.80 1.35 2.07"], "next_state_found": {"method": "HSE06", "higher_by_eV": {"HSE06": 0.06}, "net_spin_μB": 0, "structure": "One Be lies on a 4-fold site of Al, with 4 N at 1.70 to 1.90 Å. One Li lies on a 4-fold site of Al, with 4 N at 2.00 to 2.11 Å. Those two atoms are 2.95 Å apart."}}], "search": {"charges_tried": [-5, -4, -3, -2, -1, 0, 1, 2, 3], "r2SCAN_relaxations_in_the_small_cell": 547, "r2SCAN_relaxations_in_the_main_cell": 69, "HSE06_relaxations": 35}, "host_crystal": {"lattice": "relaxed in r²SCAN", "primitive_cell_Å": ["3.1066 0.0000 0.0000", "-1.5533 2.6904 0.0000", "0.0000 0.0000 4.9785"], "atoms_Å": ["Al 0.0000 1.7936 0.0010", "Al 1.5533 0.8968 2.4902", "N 0.0000 1.7936 1.9008", "N 1.5533 0.8968 4.3900"], "static_permittivity_in_r2SCAN_xx_yy_zz": [7.7, 7.7, 9.1], "supercells": {"small": {"atoms": 72, "nearest_image_Å": 9.6}, "main": {"atoms": 160, "nearest_image_Å": 12.4, "matrix": [[-4, 0, 0], [1, -2, 2], [2, 5, 0]], "k_point": [0.188, 0.145, 0.25]}, "large": {"atoms": 320, "nearest_image_Å": 15.9}}}, "notes_on_the_results": {"notes_with_values_in_HSE06_unless_they_name_another_method": ["Be_Al–Li_Al(+1) has another spin within 0.1 eV, so its spin is undecided.", "Be_Al–Li_Al(0) has another spin within 0.1 eV, so its spin is undecided.", "Be_Al–Li_Al(+2) has a state in which atoms of the host have joined or left their sites to take the further holes, which isn't counted. It would lie under the less positive charges for a Fermi level below 0.84 eV.", "Be_Al–Li_Al(+3) has a state in which atoms of the host have joined or left their sites to take the further holes, which isn't counted. It would lie under the less positive charges for a Fermi level below 0.71 eV.", "Li_Al(+1) has another spin within 0.1 eV, so its spin is undecided.", "Li_Al(+3) has a state in which atoms of the host have joined or left their sites to take the further holes, which isn't counted. It would lie under the less positive charges for a Fermi level below 0.23 eV.", "Li_Al(+4) has a state in which atoms of the host have joined or left their sites to take the further holes, which isn't counted. It would lie under the less positive charges for a Fermi level below 0.09 eV."]}, "run_times": ["search of many r²SCAN relaxations, four at a time, in the small cell, 13 runs (72 atoms): 388 to 1,283 s each on 16 vCPUs (AMD EPYC).", "r²SCAN relaxation, in the main cell, 73 runs: 26 to 293 s each on 8 vCPUs (AMD EPYC, Intel Xeon).", "HSE06 band edges, in the primitive cell (4 atoms): 8 s on 32 vCPUs (AMD EPYC).", "r²SCAN band edges, in the primitive cell, 2 runs (4 atoms): 6 to 10 s each on 32 vCPUs (AMD EPYC).", "HSE06 relaxation, in the main cell, 36 runs: 5 to 162 s each on one H100.", "r²SCAN relaxation, in the large cell: 29 s on 32 vCPUs (AMD EPYC).", "r²SCAN relaxation, in the large cell, 6 runs: 5 to 8 s each on one H100.", "PBE0 relaxation, in the main cell, 7 runs: 4 to 7 s each on one H100.", "PBE0 band edges, in the primitive cell (4 atoms): 9 s on 32 vCPUs (AMD EPYC)."]}